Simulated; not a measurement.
{"formula": "NbRuSb", "space_group": "F-43m", "property": "self-trapping of a carrier as a small polaron", "of": {"carrier": "hole"}, "method": {"name": "r²SCAN supercell at one k-point, searched from several distortions in PBEsol, with the carrier's self-interaction avoided by taking its energy from an orbital of the distorted, neutral cell and its forces from a run with a twentieth of it", "program": "VASP 6.6.1, with our DFT code for the permittivities", "known_error": "In 34 cases in oxides and halides, of which only three were free holes, it agreed with measurement on whether a carrier traps itself."}, "notes": ["A starting distortion around a single atom was calculated for Ru, Nb and Sb. Much of the valence-band top lies on Ru.", "The values leave out spin–orbit coupling."], "caution": "The crystal's structure or ground state is in some doubt; see the notes after the results.", "structure": {"cell": {"a": 6.162}, "sites": [["Nb", "4a", 0, 0, 0], ["Ru", "4c", 0.25, 0.25, 0.25], ["Sb", "4b", 0.5, 0.5, 0.5]], "relaxed_in": "r²SCAN", "starting_structure": "a calculated one from the Materials Project"}, "values": {"trapping_energy_eV": 0.0}, "ground_state": {"method": "r²SCAN", "program": "our DFT code", "energy_above_hull_meV_per_atom": 0, "magnetic_order": "none"}, "notes_on_the_results": {"notes": ["The supercell has 48 atoms, and its images lie 10.7 Å apart. In that cell, at one mean-value k-point, away from Γ, VASP relaxed three starting distortions with PBEsol, in which none bound the hole, and then the likeliest of them with r²SCAN. In r²SCAN, at that k-point, the undistorted cell's highest filled orbital is 68% on Ru, 23% on Nb and 9% on Sb, counting only what lies within spheres about the atoms.", "No self-trapped hole was found. From the likeliest starting structure it spread too far to count as localised in both functionals, even when the forces that it exerts on the atoms were artificially increased. So the trapping energy is given as 0. A large polaron, wider than the cell, isn't ruled out.", "The remaining notes are on the crystal's structure and ground state.", "Without spin–orbit coupling, a narrow gap in r²SCAN of a compound of Sb, Te, Hg or Tl can be too wide as well as too narrow."]}, "run_times": {"this_property": ["Our DFT code, r²SCAN single point (3 atoms, 6×6×6 k-mesh): 6 s on 4 vCPUs (AMD EPYC).", "Our DFT code, r²SCAN DFPT Γ-point phonons, permittivity and Born charges with their ground state (3 atoms, 6×6×6 k-mesh, further k-points of its own for the field's response): 14 s on 4 vCPUs (AMD EPYC)."]}}